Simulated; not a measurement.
{"series": "A molecule breaks one of a surface atom's bonds (the etchant: HCl; the proton's relay: none; the surface: α-quartz SiO₂(10-10) with 7.6 vicinal silanols per nm²; the site: 1; the atom's end groups at first: F; the kind of bond: one to the solid; the earlier steps' gas: HF)", "what_changes": "the number of earlier steps on that atom", "about": "These values are gathered from the members' own records, and the series may have further members that aren't given here. A pair of members is compared in the methods that have both. The methods disagree on it if two put it in opposite orders, each by more than any stated margin, and it's otherwise too close to tell if one is within that margin. Signs are counted likewise. A percentage is null where the mean size is within the margin. Agreement between methods doesn't show that they're right.", "quantities": [{"quantity": "the barrier from the lowest earlier minimum on the surface to the saddle, in eV", "methods_and_checks": ["Plane-wave PAW DFT on slabs in VASP 6.6.1, with no zero-point terms. A learned potential proposed the structures, r²SCAN+rVV10 converged them, and any other method is a single point on those. Where 17 saddles from the same search were set against experiments, mostly for small molecules on silicon and metals, r²SCAN+rVV10's energy from the gas was off by 0.38 eV on average (70% of their mean size), and too low in 16. Against seven measured activation energies of eliminations from silanes, halodisilanes and germanes in the gas, r²SCAN+rVV10 with zero-point terms was off by 0.18 eV on average (8%), and missed our mark on the changes between like reactions (0.28 eV off, or about 100% of their mean size). On those molecules ωB97M-V (7%) and CCSD(T) (5%) met our marks. The highest step of one atom's removal didn't predict the measured activation energies of eight whole etches of Si and SiO₂, and missed our mark. Three of those, all by halogens or their atoms, had a stage for which no path to a stable product was found, and the other five were off by 0.8 eV on average (about 80%). These checks, and any counts of repeated searches, are from calculations in our DFT code, another code. The quickest 26 of 28 steps that were searched afresh in both codes had the same sort of outcome, though in one a search found only a part of the path. Their r²SCAN+rVV10 barriers and other energies differed by a mean 0.018 eV (under 2%), and by at most 0.05 eV but for two reaction energies (0.13 and 0.28 eV), whose searches probably found different products. The other 2 weren't compared. RPBE has no dispersion term, so can put a state that dispersion binds, as it does a large adsorbed molecule, far too high. The methods' agreement is therefore also counted without it. A value “on a cluster” is a hybrid's on the slab, corrected to the named method on a cluster that is cut from it, and so isn't independent of that hybrid's."], "members": [{"member": "0, (*O)₃SiF, bond to *O (a back bond)", "note": "Its own record lists a doubt.", "r²SCAN+rVV10": 2.03, "CCSD(T) on a cluster": 2.32, "HSE06-D3(BJ)": 2.13, "rev-vdW-DF2": 2.03, "RPBE": 2.58, "ωB97M-V on a cluster": 2.17}, {"member": "1, (*O)₂SiF₂, bond to *O (a back bond)", "note": "It counts from an adsorbed form off the path, in which the gas lies 6.1 Å from the nearest of the surface's reacting atoms, and 0.23 eV of it in r²SCAN+rVV10 is only the rise from there to the path's start.", "r²SCAN+rVV10": 1.6, "CCSD(T) on a cluster": 1.88, "HSE06-D3(BJ)": 1.68, "rev-vdW-DF2": 1.57, "RPBE": 1.82, "ωB97M-V on a cluster": 1.74}, {"member": "2, (*O)SiF₃, bond to *O (a back bond)", "note": "Its own record lists a doubt. It counts from an adsorbed form off the path, and 1.00 eV of it in r²SCAN+rVV10 is only the rise from there to the path's start.", "r²SCAN+rVV10": 1.49, "HSE06-D3(BJ)": 1.48, "rev-vdW-DF2": 1.43, "RPBE": 1.49}], "agreement": {"margin": 0.03, "all methods but CCSD(T) on a cluster and RPBE and ωB97M-V on a cluster": {"on_each_member's_sign": {"agree": 3, "disagree": 0}, "on_each_pair's_order": {"agree": 3, "disagree": 0}}, "all methods": {"on_each_member's_sign": {"agree": 3, "disagree": 0}, "on_each_pair's_order": {"agree": 3, "disagree": 0}}, "HSE06-D3(BJ) against r²SCAN+rVV10": {"on_each_member's_sign": {"agree": 3, "disagree": 0}, "on_each_pair's_order": {"agree": 3, "disagree": 0}, "mean_difference": 0.0567, "mean_absolute_difference_as_percent_of_the_mean_size": 3.7, "mean_absolute_difference_in_changes_between_members_as_percent_of_their_mean_size": 20.4}, "rev-vdW-DF2 against r²SCAN+rVV10": {"on_each_member's_sign": {"agree": 3, "disagree": 0}, "on_each_pair's_order": {"agree": 3, "disagree": 0}, "mean_difference": -0.03, "mean_absolute_difference_as_percent_of_the_mean_size": 1.8, "mean_absolute_difference_in_changes_between_members_as_percent_of_their_mean_size": 11.1}, "RPBE against r²SCAN+rVV10": {"on_each_member's_sign": {"agree": 3, "disagree": 0}, "on_each_pair's_order": {"agree": 3, "disagree": 0}, "mean_difference": 0.257, "mean_absolute_difference_as_percent_of_the_mean_size": 15.0, "mean_absolute_difference_in_changes_between_members_as_percent_of_their_mean_size": 101.9}, "CCSD(T) on a cluster against r²SCAN+rVV10": {"on_each_member's_sign": {"agree": 2, "disagree": 0}, "on_each_pair's_order": {"agree": 1, "disagree": 0}, "mean_difference": 0.285, "mean_absolute_difference_as_percent_of_the_mean_size": 15.7, "mean_absolute_difference_in_changes_between_members_as_percent_of_their_mean_size": 2.3}, "ωB97M-V on a cluster against r²SCAN+rVV10": {"on_each_member's_sign": {"agree": 2, "disagree": 0}, "on_each_pair's_order": {"agree": 1, "disagree": 0}, "mean_difference": 0.14, "mean_absolute_difference_as_percent_of_the_mean_size": 7.7, "mean_absolute_difference_in_changes_between_members_as_percent_of_their_mean_size": 0.0}}}, {"quantity": "the largest rise on the whole way from the reactants to the products, any desorption included, in eV", "methods_and_checks": ["Plane-wave PAW DFT on slabs in VASP 6.6.1, with no zero-point terms. A learned potential proposed the structures, r²SCAN+rVV10 converged them, and any other method is a single point on those. Where 17 saddles from the same search were set against experiments, mostly for small molecules on silicon and metals, r²SCAN+rVV10's energy from the gas was off by 0.38 eV on average (70% of their mean size), and too low in 16. Against seven measured activation energies of eliminations from silanes, halodisilanes and germanes in the gas, r²SCAN+rVV10 with zero-point terms was off by 0.18 eV on average (8%), and missed our mark on the changes between like reactions (0.28 eV off, or about 100% of their mean size). On those molecules ωB97M-V (7%) and CCSD(T) (5%) met our marks. The highest step of one atom's removal didn't predict the measured activation energies of eight whole etches of Si and SiO₂, and missed our mark. Three of those, all by halogens or their atoms, had a stage for which no path to a stable product was found, and the other five were off by 0.8 eV on average (about 80%). These checks, and any counts of repeated searches, are from calculations in our DFT code, another code. The quickest 26 of 28 steps that were searched afresh in both codes had the same sort of outcome, though in one a search found only a part of the path. Their r²SCAN+rVV10 barriers and other energies differed by a mean 0.018 eV (under 2%), and by at most 0.05 eV but for two reaction energies (0.13 and 0.28 eV), whose searches probably found different products. The other 2 weren't compared. RPBE has no dispersion term, so can put a state that dispersion binds, as it does a large adsorbed molecule, far too high. The methods' agreement is therefore also counted without it. A value “on a cluster” is a hybrid's on the slab, corrected to the named method on a cluster that is cut from it, and so isn't independent of that hybrid's."], "members": [{"member": "0, (*O)₃SiF, bond to *O (a back bond)", "note": "Its own record lists a doubt.", "r²SCAN+rVV10": 2.03, "CCSD(T) on a cluster": 2.32, "HSE06-D3(BJ)": 2.13, "rev-vdW-DF2": 2.03, "RPBE": 2.58, "ωB97M-V on a cluster": 2.17}, {"member": "1, (*O)₂SiF₂, bond to *O (a back bond)", "note": "It counts from an adsorbed form off the path, in which the gas lies 6.1 Å from the nearest of the surface's reacting atoms, and 0.23 eV of it in r²SCAN+rVV10 is only the rise from there to the path's start.", "r²SCAN+rVV10": 1.6, "CCSD(T) on a cluster": 1.88, "HSE06-D3(BJ)": 1.68, "rev-vdW-DF2": 1.57, "RPBE": 1.82, "ωB97M-V on a cluster": 1.74}, {"member": "2, (*O)SiF₃, bond to *O (a back bond)", "note": "Its own record lists a doubt. It counts from an adsorbed form off the path, and 1.00 eV of it in r²SCAN+rVV10 is only the rise from there to the path's start.", "r²SCAN+rVV10": 1.49, "HSE06-D3(BJ)": 1.48, "rev-vdW-DF2": 1.43, "RPBE": 1.53}], "agreement": {"margin": 0.03, "all methods but CCSD(T) on a cluster and RPBE and ωB97M-V on a cluster": {"on_each_member's_sign": {"agree": 3, "disagree": 0}, "on_each_pair's_order": {"agree": 3, "disagree": 0}}, "all methods": {"on_each_member's_sign": {"agree": 3, "disagree": 0}, "on_each_pair's_order": {"agree": 3, "disagree": 0}}, "HSE06-D3(BJ) against r²SCAN+rVV10": {"on_each_member's_sign": {"agree": 3, "disagree": 0}, "on_each_pair's_order": {"agree": 3, "disagree": 0}, "mean_difference": 0.0567, "mean_absolute_difference_as_percent_of_the_mean_size": 3.7, "mean_absolute_difference_in_changes_between_members_as_percent_of_their_mean_size": 20.4}, "rev-vdW-DF2 against r²SCAN+rVV10": {"on_each_member's_sign": {"agree": 3, "disagree": 0}, "on_each_pair's_order": {"agree": 3, "disagree": 0}, "mean_difference": -0.03, "mean_absolute_difference_as_percent_of_the_mean_size": 1.8, "mean_absolute_difference_in_changes_between_members_as_percent_of_their_mean_size": 11.1}, "RPBE against r²SCAN+rVV10": {"on_each_member's_sign": {"agree": 3, "disagree": 0}, "on_each_pair's_order": {"agree": 3, "disagree": 0}, "mean_difference": 0.27, "mean_absolute_difference_as_percent_of_the_mean_size": 15.8, "mean_absolute_difference_in_changes_between_members_as_percent_of_their_mean_size": 94.4}, "CCSD(T) on a cluster against r²SCAN+rVV10": {"on_each_member's_sign": {"agree": 2, "disagree": 0}, "on_each_pair's_order": {"agree": 1, "disagree": 0}, "mean_difference": 0.285, "mean_absolute_difference_as_percent_of_the_mean_size": 15.7, "mean_absolute_difference_in_changes_between_members_as_percent_of_their_mean_size": 2.3}, "ωB97M-V on a cluster against r²SCAN+rVV10": {"on_each_member's_sign": {"agree": 2, "disagree": 0}, "on_each_pair's_order": {"agree": 1, "disagree": 0}, "mean_difference": 0.14, "mean_absolute_difference_as_percent_of_the_mean_size": 7.7, "mean_absolute_difference_in_changes_between_members_as_percent_of_their_mean_size": 0.0}}}, {"quantity": "the saddle's energy from the gas, in eV", "methods_and_checks": ["Plane-wave PAW DFT on slabs in VASP 6.6.1, with no zero-point terms. A learned potential proposed the structures, r²SCAN+rVV10 converged them, and any other method is a single point on those. Where 17 saddles from the same search were set against experiments, mostly for small molecules on silicon and metals, r²SCAN+rVV10's energy from the gas was off by 0.38 eV on average (70% of their mean size), and too low in 16. Against seven measured activation energies of eliminations from silanes, halodisilanes and germanes in the gas, r²SCAN+rVV10 with zero-point terms was off by 0.18 eV on average (8%), and missed our mark on the changes between like reactions (0.28 eV off, or about 100% of their mean size). On those molecules ωB97M-V (7%) and CCSD(T) (5%) met our marks. The highest step of one atom's removal didn't predict the measured activation energies of eight whole etches of Si and SiO₂, and missed our mark. Three of those, all by halogens or their atoms, had a stage for which no path to a stable product was found, and the other five were off by 0.8 eV on average (about 80%). These checks, and any counts of repeated searches, are from calculations in our DFT code, another code. The quickest 26 of 28 steps that were searched afresh in both codes had the same sort of outcome, though in one a search found only a part of the path. Their r²SCAN+rVV10 barriers and other energies differed by a mean 0.018 eV (under 2%), and by at most 0.05 eV but for two reaction energies (0.13 and 0.28 eV), whose searches probably found different products. The other 2 weren't compared. RPBE has no dispersion term, so can put a state that dispersion binds, as it does a large adsorbed molecule, far too high. The methods' agreement is therefore also counted without it. A value “on a cluster” is a hybrid's on the slab, corrected to the named method on a cluster that is cut from it, and so isn't independent of that hybrid's."]}, {"quantity": "the adsorption energy, in eV", "methods_and_checks": ["Plane-wave PAW DFT on slabs in VASP 6.6.1, with no zero-point terms. A learned potential proposed the structures, r²SCAN+rVV10 converged them, and any other method is a single point on those. Where 17 saddles from the same search were set against experiments, mostly for small molecules on silicon and metals, r²SCAN+rVV10's energy from the gas was off by 0.38 eV on average (70% of their mean size), and too low in 16. Against seven measured activation energies of eliminations from silanes, halodisilanes and germanes in the gas, r²SCAN+rVV10 with zero-point terms was off by 0.18 eV on average (8%), and missed our mark on the changes between like reactions (0.28 eV off, or about 100% of their mean size). On those molecules ωB97M-V (7%) and CCSD(T) (5%) met our marks. The highest step of one atom's removal didn't predict the measured activation energies of eight whole etches of Si and SiO₂, and missed our mark. Three of those, all by halogens or their atoms, had a stage for which no path to a stable product was found, and the other five were off by 0.8 eV on average (about 80%). These checks, and any counts of repeated searches, are from calculations in our DFT code, another code. The quickest 26 of 28 steps that were searched afresh in both codes had the same sort of outcome, though in one a search found only a part of the path. Their r²SCAN+rVV10 barriers and other energies differed by a mean 0.018 eV (under 2%), and by at most 0.05 eV but for two reaction energies (0.13 and 0.28 eV), whose searches probably found different products. The other 2 weren't compared. RPBE has no dispersion term, so can put a state that dispersion binds, as it does a large adsorbed molecule, far too high. The methods' agreement is therefore also counted without it. A value “on a cluster” is a hybrid's on the slab, corrected to the named method on a cluster that is cut from it, and so isn't independent of that hybrid's."]}, {"quantity": "the reaction energy, in eV", "methods_and_checks": ["Plane-wave PAW DFT on slabs in VASP 6.6.1, with no zero-point terms. A learned potential proposed the structures, r²SCAN+rVV10 converged them, and any other method is a single point on those. Where 17 saddles from the same search were set against experiments, mostly for small molecules on silicon and metals, r²SCAN+rVV10's energy from the gas was off by 0.38 eV on average (70% of their mean size), and too low in 16. Against seven measured activation energies of eliminations from silanes, halodisilanes and germanes in the gas, r²SCAN+rVV10 with zero-point terms was off by 0.18 eV on average (8%), and missed our mark on the changes between like reactions (0.28 eV off, or about 100% of their mean size). On those molecules ωB97M-V (7%) and CCSD(T) (5%) met our marks. The highest step of one atom's removal didn't predict the measured activation energies of eight whole etches of Si and SiO₂, and missed our mark. Three of those, all by halogens or their atoms, had a stage for which no path to a stable product was found, and the other five were off by 0.8 eV on average (about 80%). These checks, and any counts of repeated searches, are from calculations in our DFT code, another code. The quickest 26 of 28 steps that were searched afresh in both codes had the same sort of outcome, though in one a search found only a part of the path. Their r²SCAN+rVV10 barriers and other energies differed by a mean 0.018 eV (under 2%), and by at most 0.05 eV but for two reaction energies (0.13 and 0.28 eV), whose searches probably found different products. The other 2 weren't compared. RPBE has no dispersion term, so can put a state that dispersion binds, as it does a large adsorbed molecule, far too high. The methods' agreement is therefore also counted without it. A value “on a cluster” is a hybrid's on the slab, corrected to the named method on a cluster that is cut from it, and so isn't independent of that hybrid's."], "members": [{"member": "0, (*O)₃SiF, bond to *O (a back bond)", "note": "Its own record lists a doubt. It's to the lowest product found. The path's own is +0.18 eV in r²SCAN+rVV10, from a higher form of the surface. This value counts from a form of the surface 0.05 eV below the prepared one in r²SCAN+rVV10.", "r²SCAN+rVV10": 0.15, "HSE06-D3(BJ)": 0.2, "rev-vdW-DF2": 0.2, "RPBE": 0.48}, {"member": "1, (*O)₂SiF₂, bond to *O (a back bond)", "note": "It's to the lowest product found, which is at another bond or site than the path. The path's own is +0.30 eV in r²SCAN+rVV10.", "r²SCAN+rVV10": -0.06, "HSE06-D3(BJ)": -0.01, "rev-vdW-DF2": -0.06, "RPBE": 0.26}, {"member": "2, (*O)SiF₃, bond to *O (a back bond)", "note": "Its own record lists a doubt.", "r²SCAN+rVV10": 0.33, "CCSD(T) on a cluster": 0.39, "HSE06-D3(BJ)": 0.29, "rev-vdW-DF2": 0.2, "RPBE": -0.21, "ωB97M-V on a cluster": 0.33}], "agreement": {"margin": 0.03, "all methods but RPBE and CCSD(T) on a cluster and ωB97M-V on a cluster": {"on_each_member's_sign": {"agree": 2, "disagree": 0, "too_close_to_tell": 1}, "on_each_pair's_order": {"agree": 2, "disagree": 0, "too_close_to_tell": 1}}, "all methods": {"on_each_member's_sign": {"agree": 1, "disagree": 2}, "on_each_pair's_order": {"agree": 1, "disagree": 2}}, "HSE06-D3(BJ) against r²SCAN+rVV10": {"on_each_member's_sign": {"agree": 2, "disagree": 0, "too_close_to_tell": 1}, "on_each_pair's_order": {"agree": 3, "disagree": 0}, "mean_difference": 0.02, "mean_absolute_difference_as_percent_of_the_mean_size": 25.9, "mean_absolute_difference_in_changes_between_members_as_percent_of_their_mean_size": 23.1}, "rev-vdW-DF2 against r²SCAN+rVV10": {"on_each_member's_sign": {"agree": 3, "disagree": 0}, "on_each_pair's_order": {"agree": 2, "disagree": 0, "too_close_to_tell": 1}, "mean_difference": -0.0267, "mean_absolute_difference_as_percent_of_the_mean_size": 33.3, "mean_absolute_difference_in_changes_between_members_as_percent_of_their_mean_size": 46.2}, "RPBE against r²SCAN+rVV10": {"on_each_member's_sign": {"agree": 1, "disagree": 2}, "on_each_pair's_order": {"agree": 1, "disagree": 2}, "mean_difference": 0.0367, "mean_absolute_difference_as_percent_of_the_mean_size": 220.4, "mean_absolute_difference_in_changes_between_members_as_percent_of_their_mean_size": 223.1}}}]}